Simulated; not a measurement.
{"formula": "EuAg2Zn3", "space_group": "P6/mmm", "property": "Bader charges", "method": {"name": "r²SCAN, with Bader's analysis of the density", "program": "our DFT code", "known_error": "In our tests on over 100 crystals, our DFT code's and VASP's mean charges of an element differed by 0.01 e in the median, and by about 0.3 e at most, in perchlorates, where our DFT code's match a calculation with all the electrons."}, "notes": ["A Bader charge is not an oxidation state: in a salt it's usually smaller, and in an alloy it also counts how the atoms share the space.", "Our own script averages the atoms' charges, and gives any maximum of the density on a bond between two like atoms of a non-metal or metalloid to those atoms.", "Electrons between the atoms, as in an electride, count as an atom's unless the density has a maximum there.", "The remaining notes are on the crystal's structure and ground state.", "r²SCAN puts Eu's filled 4f levels too high, which narrows the gap of a compound of divalent Eu or closes it, and its volume can be 5% too small.", "r²SCAN can choose the wrong magnetic order in a metal."], "caution": "The crystal's structure or ground state is in some doubt; see the notes after the results.", "structure": {"cell": {"a": 5.44, "c": 4.442}, "sites": [["Eu", "1a", 0, 0, 0], ["Ag", "2c", "1/3", "2/3", 0], ["Zn", "3g", 0.5, 0, 0.5]], "relaxed_in": "r²SCAN", "starting_structure": "a calculated one from the Open Quantum Materials Database"}, "values": {"mean_charges_e": {"Eu": 1.32, "Ag": -0.53, "Zn": -0.09}, "mean_basin_volumes_Å3": {"Eu": 20.5, "Ag": 20.2, "Zn": 17.6}}, "ground_state": {"method": "r²SCAN", "program": "our DFT code", "energy_above_hull_meV_per_atom": 1, "magnetic_order": "ferromagnetic", "kind_of_order_is_decided_in_this_method": false}, "notes_on_the_results": {"notes": ["The remaining notes are on the crystal's structure and ground state.", "The magnetic order is undecided, since the lowest states are too close to rank with confidence."]}, "run_times": {"this_property": ["Our DFT code, r²SCAN single point with Bader charges (6 atoms, 1,200 k-points, spin-polarised): 2.2 min on 4 vCPUs (Intel Xeon)."]}}